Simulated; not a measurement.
{"formula": "Y2PdAu", "space_group": "P4/mmm", "property": "electric field gradients and quadrupole couplings", "method": {"name": "r²SCAN", "program": "dft", "known_error": "In our tests on 74 crystals, 83 quadrupole couplings of various elements lay typically 10% from the measured ones, and within 25% four times in five, though small ones can be far off."}, "notes": ["Spin–orbit coupling is left out, which can move the gradients at and beside Au. In our tests it moved some heavy elements' by next to nothing, and Bi's in Bi₂Se₃ by over half."], "caution": "Some of these results are doubtful; see the notes after them.", "structure": {"cell": {"a": 5.003, "c": 3.556}, "sites": [["Y", "2e", 0, 0.5, 0.5], ["Pd", "1a", 0, 0, 0], ["Au", "1c", 0.5, 0.5, 0]], "relaxed_in": "r²SCAN", "starting_structure": "a calculated one from the Alexandria database"}, "values": {"sites": null}, "ground_state": {"method": "r²SCAN", "program": "dft", "energy_above_hull_meV_per_atom": 48, "magnetic_order": "none"}, "notes_on_the_results": {"notes": ["The gradients are for atoms at rest. Vzz is the tensor's principal value of largest size, in 10²¹ V/m², and η its asymmetry. C_Q is the size of eQVzz/h, for ¹⁹⁷Au, which has spin 3/2 and Q = +547 mb (Stone, IAEA, INDC(NDS)-0833, 2021). None is given as a value, since a gradient at Au didn't settle.", "The gradient at Au didn't settle, since its Vzz of about −0.10 changes by 0.48 on a coarser mesh of k-points.", "Vzz at other sites: Y +0.40, Pd −0.04. Vzz at Pd is unsure, since it changes much with the k-points.", "At another element's site that isn't called unsure, a coarser mesh of k-points may change the gradient by up to a quarter, or by 0.04 × 10²¹ V/m² where it is small.", "The remaining notes are on the crystal's structure and ground state.", "The crystal lies 48 meV per atom above another structure of this formula, one from Alexandria in space group P2_1/m."]}, "run_times": {"this_property": ["r²SCAN single point with electric field gradients (4 atoms, 10,648 k-points, 800 eV cutoff): 66 s on 16 vCPUs (Intel Xeon).", "r²SCAN single point with electric field gradients (4 atoms, 4,096 k-points, 800 eV cutoff): 82 s on 4 vCPUs (Intel Xeon).", "Together these used 23 vCPU-minutes."]}}